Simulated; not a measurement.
{"formula": "Ba4Sb2O", "space_group": "I4mm", "property": "spontaneous polarisation and its reversal", "method": {"name": "r²SCAN+rVV10, by the Berry phase along a path from a relaxed non-polar structure, at 0 K", "program": "The DFT code, with our own scripts for that structure, the path, the branch and the barrier", "known_error": "In our tests on 22 ferroelectric phases, the polarisation at 0 K was typically 28% from the one measured at finite temperature and usually too high, by half or more in all five with barriers under 5 meV per atom. At worst it was 6.6 times the measured one in SrBi₂Ta₂O₉ and 3.5 times in Sn₂P₂S₆, or 1.9 and 2.3 times other published values, which we took up only after seeing those misses. No measurement tests the barrier or the field."}, "notes": ["The polarisation is the change from the reference, a non-polar structure halfway to the reversed crystal, on the one branch that the Berry phase follows over 5 points of a path from there to the crystal, which are interpolated and not relaxed. It is the charge that this route carries, and one that moves other atoms, or turns whole molecules, can give another size or the opposite sign.", "The reference was relaxed with its symmetry held, and is given with its own axes, origin and order of sites.", "The shifts of the crystal's sites run from the reference to the crystal, and are measured from the mean of the O atoms.", "The reference is the top of the path. Another route could be easier.", "The ideal field comes from the path's steepest slope of the energy against the polarisation, with the whole crystal turning over at once. Real crystals switch at far lower fields, by moving the walls between domains, if they don't break down first.", "References were sought only in the crystal's primitive cell. An antipolar order that needs a larger cell wasn't tried, and could lie far lower, even below the crystal.", "The values leave out spin–orbit coupling.", "The remaining notes are on the crystal's structure and ground state.", "Without spin–orbit coupling, a narrow gap in r²SCAN+rVV10 of a compound of Sb, Te, Hg or Tl can be too wide as well as too narrow.", "With spin–orbit coupling a gap in r²SCAN+rVV10 is usually too narrow, so it needn't be nearer the real one than the gap without."], "caution": "Some of these results are doubtful; see the notes after them.", "values": {"spontaneous_polarisation_μC_per_cm2": 8.9, "switching_barrier_upper_bound_meV_per_atom": 3.7, "polar_well_depth_upper_bound_meV_per_atom": 3.7, "ideal_switching_field_upper_bound_MV_per_cm": 2.9, "its_components_along_the_axes_μC_per_cm2": {"c": 8.9}, "quanta_between_branches_μC_per_cm2": {"c": 118}, "shifts_along_the_polarisation_Å": {"Ba1": 0.45, "Ba2": 0.53, "Ba3": 0.35, "Sb1": 0.39, "Sb2": 0.36, "O": 0.0}, "reference_band_gap_eV": 0.91, "reference_energy_above_the_crystal_meV_per_atom": 3.7, "reference_structure": {"space_group": "I4/mmm", "cell": {"a": 5.247, "c": 18.236}, "sites": [["Ba", "4c", 0, 0.5, 0], ["Ba", "4e", 0, 0, 0.1704], ["Sb", "4e", 0, 0, 0.3623], ["O", "2a", 0, 0, 0]]}}, "structure": {"cell": {"a": 5.221, "c": 18.496}, "sites": [["Ba", "2a", 0, 0, 0], ["Ba", "2a", 0, 0, 0.3454], ["Ba", "4b", 0, 0.5, 0.1652], ["Sb", "2a", 0, 0, 0.5298], ["Sb", "2a", 0, 0, 0.8033], ["O", "2a", 0, 0, 0.1463]], "relaxed_in": "r²SCAN+rVV10", "starting_structure": "a guess, made by putting other elements into another crystal's structure, and relaxing or resizing it with learned potentials"}, "ground_state": {"method": "r²SCAN+rVV10", "program": "dft", "energy_above_hull_meV_per_atom": 0, "magnetic_order": "none"}, "notes_on_the_results": {"notes": ["The path has a gap at every point that was calculated.", "The search went on to far references, which take a large shear, or a shift of over 1.2 Å for some atom or 0.56 Å as a root mean square, but any that DFT was given couldn't be relaxed, or changed too far as it relaxed."]}, "run_times": {"this_property": ["r²SCAN+rVV10 relaxation (7 atoms, 72 k-points, 6 steps): 16 s on 4 vCPUs (AMD EPYC).", "r²SCAN+rVV10 relaxation, 4 runs (7 atoms): from 8 s (147 k-points, 3 steps) to 33 s (90 k-points, 24 steps) on 16 vCPUs (AMD EPYC), summing to 67 s.", "r²SCAN+rVV10 single point with band energies, 4 runs (7 atoms, 100 k-points): from 10 s (bands at 6 k-points) to 15 s (bands at 55 k-points) on 4 vCPUs (AMD EPYC), summing to 47 s.", "r²SCAN+rVV10 single point with Berry-phase polarisation, 5 runs (7 atoms, 7×7×7 k-mesh): 16 to 23 s each on 4 vCPUs (AMD EPYC), summing to 95 s.", "Together these used 28 vCPU-minutes."]}}